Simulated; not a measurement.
{"property": "how strain changes a hop's barrier", "host": "orthorhombic Si2N2O", "formula": "Si2N2O", "defect": "an interstitial Ga", "symbol": "Ga_i", "method": "Plane-wave PAW DFT, in a supercell of 160 sites with one k-point away from Γ, Gaussian smearing of 0.01 eV and no symmetry, at 0 K and without vibrations, dispersion or spin–orbit coupling. The starts are the lowest form and the highest saddle of the lowest path for long-range travel that a search with elastic bands had found in r²SCAN, without strain and with an older build. r²SCAN relaxed the atoms to 0.005 eV/Å without strain, and to 0.01 at each strain of the series. The saddle, to twice those forces, came from a minimum-mode search that tested its curvature and order once but not its ends, and was mostly followed by relaxations across that mode and our own Newton steps along it. HSE06 and PBEsol each moved the atoms again, without strain. Each method has its own lattice and elastic constants, and its cutoff's middle is 570 eV in r²SCAN, 510 eV in HSE06 and 510 eV in PBEsol. Each relaxed cell was searched for lower electronic states. A strained one starts from the unstrained structure and magnetic order, so another form may come lower under strain. Dipoles come from the stress less the perfect supercell's, averaged over the defect's own symmetry. Charged formation energies have Kumagai and Oba's correction, with r²SCAN's static permittivity and its slope in the strain. Their dipoles take the band edge's own slope, in place of the program's estimated offset. A barrier is a plain difference of energies.", "known_error": "This kind missed its check against measurements. The main methods missed five measured migration volumes, all small, by 93% of their mean size on average. Only one was in a host with a gap, germanium, where r²SCAN has the right sign but over twice the size. No saddle's anisotropy was checked. A migration volume can depend on the supercell's size, mostly in oxides and Ge. In r²SCAN a larger supercell changed 13 of 77 migration volumes by over 10% and 0.5 Å³, with a median of 19% among those. Ten of them were among the 32 in oxides, and two among the five in Ge.", "definitions": "Strain and stress are positive in tension. The conventional cell's a lies along x and its b in the plane of x and y, and tensors are listed as xx, yy, zz, yz, xz and xy. The elastic dipole is minus the formation energy's slope in the strain, with the atoms' chemical potentials fixed. The relaxation volume is that energy's slope in the pressure, where 1 Å³ is 6.24 meV/GPa. It's the crystal's change of volume at a fixed number of sites. An atom's listed neighbours are only its nearest, and may leave out bonds that are over about a tenth longer. A charged defect's values depend on where its electrons go, and have the Fermi level tied to the valence band's top unless they name the conduction band. Where a strain splits either edge, dipoles and slopes take its mean. The barrier is the saddle's energy over the lowest form's, which needn't lie beside it, and leaves out the defect's formation. The migration dipole is the saddle's less the mean over the lowest form's orientations, and a positive migration volume means that pressure raises the barrier. Under biaxial strain the crystal is a film on the named plane with a free face, and under uniaxial stress a bar along the named direction with free sides, both by linear elasticity.", "notes": ["This charge needn't be the stable one at a given Fermi level.", "Without strain, one such path runs only along one line, or any equivalent one, and the search found none as low that spreads further."], "host_crystal": {"space_group": "Cmc2_1", "a_b_c_Å": {"r²SCAN": [8.885, 5.501, 4.856], "HSE06": [8.887, 5.506, 4.857], "PBEsol": [8.92, 5.517, 4.864]}, "volume_per_atom_Å3": {"r²SCAN": 11.87, "HSE06": 11.88, "PBEsol": 11.97}, "bulk_modulus_GPa": {"r²SCAN": 134, "HSE06": 143, "PBEsol": 123}, "elastic_constants_in_r²SCAN_GPa": {"C11": 322, "C12": 78, "C13": 51, "C22": 245, "C23": 31, "C33": 338, "C44": 144, "C55": 64, "C66": 79}, "band_gap_eV": {"r²SCAN": 5.63, "HSE06": 6.59, "PBEsol": 4.95}, "gap_under_pressure_meV_per_GPa": {"r²SCAN": 66.4, "HSE06": 57.8, "PBEsol": 64.8}}, "lowest_form": {"charge": 1, "net_spin_μB": 0, "structure_in_r²SCAN": {"point_group_within_0.1_Å": "m", "in_words": "One Ga lies between the sites, with 2 O at 2.43 to 2.48 Å, 2 N at 2.58 Å, 1 O at 2.74 Å and 2 N at 2.89 Å.", "nearest_atoms_Å": ["Ga 0.00 0.00 0.00", "O 0.00 2.42 -0.28", "O 0.00 -1.01 2.26", "N -2.00 -1.45 -0.75", "N 1.99 -1.45 -0.74", "O 0.00 -0.97 -2.57", "N -2.47 1.31 -0.73", "N 2.47 1.31 -0.73"]}, "Bader_charges_and_volumes_in_r²SCAN": "Ga +0.72 e and 16.9 Å³; the perfect host's N -2.41 e and 17.5 Å³; the perfect host's O -1.70 e and 17.9 Å³; the perfect host's Si +3.26 e and 3.0 Å³", "elastic_dipole_eV": {"r²SCAN": [4.5, 9.7, 4.4, -0.8, 0.0, 0.0], "HSE06": [4.5, 10.0, 4.6, -0.8, 0.0, 0.0], "PBEsol": [3.2, 8.3, 3.7, -0.8, 0.0, 0.0]}, "relaxation_volume_Å3": {"r²SCAN": 8.0, "HSE06": 7.6, "PBEsol": 7.1}, "relaxation_volume_with_the_Fermi_level_at_the_conduction_band_Å3": {"r²SCAN": 18.6, "HSE06": 16.8, "PBEsol": 17.5}}, "saddle": {"charge": 1, "net_spin_μB": 0, "structure_in_r²SCAN": {"point_group_within_0.1_Å": "m", "in_words": "One Ga lies between the sites, with 1 O at 2.11 Å and 1 O at 2.49 Å. The host's other largest moves are O by 0.33 Å.", "nearest_atoms_Å": ["Ga 0.00 0.00 0.00", "O 0.00 -1.88 0.96", "O 0.00 1.77 -1.75"]}, "Bader_charges_and_volumes_in_r²SCAN": "Ga +0.72 e and 17.9 Å³", "elastic_dipole_eV": {"r²SCAN": [4.0, 13.5, 4.3, -4.8, 0.0, 0.0], "HSE06": [3.8, 13.5, 4.3, -4.8, 0.0, 0.0], "PBEsol": [2.6, 11.6, 3.4, -4.4, 0.0, 0.0]}, "relaxation_volume_Å3": {"r²SCAN": 9.7, "HSE06": 8.9, "PBEsol": 8.5}, "relaxation_volume_with_the_Fermi_level_at_the_conduction_band_Å3": {"r²SCAN": 20.4, "HSE06": 18.1, "PBEsol": 18.9}}, "hop": {"largest_moves_between_its_ends": "Ga by (0.0, -1.3, -2.4) Å", "barrier_eV": {"r²SCAN": 0.58, "HSE06": 0.59, "PBEsol": 0.57}, "migration_dipole_eV": {"r²SCAN": [-0.5, 3.8, -0.1, -4.8, 0.0, 0.0], "HSE06": [-0.7, 3.5, -0.3, -4.8, 0.0, 0.0], "PBEsol": [-0.6, 3.2, -0.3, -4.4, 0.0, 0.0]}, "migration_volume_Å3": {"r²SCAN": 1.7, "HSE06": 1.3, "PBEsol": 1.4}, "slopes_of_the_barrier": {"meV_per_%_of_biaxial_strain": {"(0 0 1)": {"r²SCAN": -34, "HSE06": -29, "PBEsol": -27}}, "meV_per_%_of_strain_under_uniaxial_stress": {"[1 0 0]": {"r²SCAN": 16, "HSE06": 18, "PBEsol": 15}}}, "classical_rates_with_an_assumed_prefactor_of_1e13_per_s": {"at_400_°C": {"log10_of_hops_per_s": {"r²SCAN": 8.7, "HSE06": 8.6, "PBEsol": 8.8}, "factor_at_1_GPa_of_pressure": {"r²SCAN": 0.83, "HSE06": 0.87, "PBEsol": 0.86}, "range_of_the_methods_in_decades": 0.2}}}, "agreement_of_the_methods": "Each of the defect's volumes and slopes has 3 methods. Of the 7 that aren't close to zero, they agree on every sign, and their range is a median 12% of the largest size.", "series_in_r²SCAN": {"hydrostatic_pressure": {"volume_change_%": [-1.5, 0.0, 1.5], "pressure_GPa": [1.95, 0.0, -2.08], "lowest_form": {"mean_distance_from_Ga_to_its_2_nearest_O_Å": [2.428, 2.455, 2.482]}, "saddle": {"mean_distance_from_Ga_to_its_1_nearest_O_Å": [2.093, 2.109, 2.124]}, "barrier_eV": [0.599, 0.577, 0.555]}, "biaxial_strain_on_(0 0 1)": {"strain_%": [-2.0, -1.0, 0.0, 1.0, 2.0], "stress_GPa": [-6.44, -3.37, 0.0, 3.68, 7.53], "volume_change_per_unit_strain": 1.76, "lowest_form": {"mean_distance_from_Ga_to_its_2_nearest_O_Å": [2.399, 2.426, 2.455, 2.481, 2.503]}, "saddle": {"mean_distance_from_Ga_to_its_1_nearest_O_Å": [2.082, 2.096, 2.109, 2.121, 2.135]}, "barrier_eV": [0.662, 0.614, 0.577, 0.546, 0.52]}, "uniaxial_stress_along_[1 0 0]": {"strain_%": [-1.0, 0.0, 1.0], "stress_GPa": [-2.91, 0.0, 2.94], "volume_change_per_unit_strain": 0.57, "lowest_form": {"mean_distance_from_Ga_to_its_2_nearest_O_Å": [2.447, 2.455, 2.462]}, "saddle": {"mean_distance_from_Ga_to_its_1_nearest_O_Å": [2.104, 2.109, 2.112]}, "barrier_eV": [0.561, 0.577, 0.594]}}, "run_times": ["r²SCAN relaxation and search for lower states of the perfect supercell, in the DFT code (160 atoms): 101 s on 8 vCPUs (AMD EPYC).", "r²SCAN relaxation and search for lower states, in the DFT code (161 atoms): 211 s on 8 vCPUs (AMD EPYC).", "r²SCAN relaxations and searches for lower states under strain of the perfect supercell, in the DFT code, 3 runs (160 atoms): 156 to 574 s each on 8 vCPUs (AMD EPYC).", "r²SCAN relaxations and searches for lower states under strain, in the DFT code (161 atoms): 3,740 s on 8 vCPUs (Intel Xeon).", "r²SCAN saddle search and search for lower states, in the DFT code (161 atoms): 806 s on 8 vCPUs (Intel Xeon).", "r²SCAN saddle searches and searches for lower states under strain, in the DFT code (161 atoms): 1,992 s on 8 vCPUs (Intel Xeon).", "HSE06 relaxation and search for lower states of the perfect supercell, in the DFT code (160 atoms): 24 s on one H200.", "HSE06 relaxation and search for lower states, in the DFT code (161 atoms): 27 s on one H100.", "HSE06 saddle search and search for lower states, in the DFT code (161 atoms): 42 s on one H100.", "PBEsol relaxation and search for lower states of the perfect supercell, in the DFT code (160 atoms): 53 s on 8 vCPUs (AMD EPYC).", "PBEsol relaxation and search for lower states, in the DFT code (161 atoms): 70 s on 8 vCPUs (AMD EPYC).", "PBEsol saddle search and search for lower states, in the DFT code (161 atoms): 286 s on 8 vCPUs (Intel Xeon)."]}